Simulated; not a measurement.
{"formula": "Na3NiMn3S8", "space_group": "R-3m", "property": "electric field gradients and quadrupole couplings", "method": {"name": "r²SCAN", "program": "our DFT code", "known_error": "In our tests on 74 crystals, none a known magnet or with a U, 83 quadrupole couplings lay typically 10% from the measured ones, but small ones can be far off, and in four salts with nearly degenerate d orbitals Fe's Mössbauer splittings were mostly 1.6 to 3 times too large."}, "notes": ["The gradients are for atoms at rest. Vzz is the tensor's principal value of largest size. A coupling is the size of eQVzz/h, for the isotope's tabulated quadrupole moment Q (Stone, IAEA, INDC(NDS)-0833, 2021). A site's number counts its element's sites in the structure's order.", "The gradient at Ni is less sure than the known error says. In our repeats of gradients over 0.3 × 10²¹ V/m² that passed our other checks, our DFT code's and VASP's sizes differed by over a quarter at 17 of 48 sites of Ni and 12 of 44 of Ir, against 4% of all others.", "The remaining notes are on the crystal's structure and ground state.", "Without a U, r²SCAN can turn an insulating sulfide or selenide with moments into a metal, as r²SCAN did GaV₄S₈ in our tests, though most such metals had no gap in HSE06 either.", "r²SCAN can give a metal moments that are too large, or that the real one lacks, and can choose the wrong order."], "caution": "Some of these results are doubtful; see the notes after them.", "structure": {"cell": {"a": 6.997, "c": 19.874}, "sites": [["Na", "9d", 0.5, 0, 0.5], ["Ni", "3a", 0, 0, 0], ["Mn", "9e", 0.5, 0, 0], ["S", "6c", 0, 0, 0.265], ["S", "18h", 0.1696, 0.8304, 0.6025]], "relaxed_in": "r²SCAN", "starting_structure": "a calculated one from the Alexandria database"}, "values": {"sites": {"Na": {"Vzz_1e21_V_per_m2": -0.67, "asymmetry": 0.14, "isotope": "23Na", "quadrupole_coupling_size_MHz": 1.69, "highest_NQR_line_MHz": 0.848}, "Ni": {"Vzz_1e21_V_per_m2": 3.24, "asymmetry": 0.25, "isotope": "61Ni", "quadrupole_coupling_size_MHz": 12.7, "highest_NQR_line_MHz": 6.42}, "Mn": {"Vzz_1e21_V_per_m2": 1.48, "asymmetry": 0.46, "isotope": "55Mn", "quadrupole_coupling_size_MHz": 11.8, "highest_NQR_line_MHz": 3.41}, "S1": {"Vzz_1e21_V_per_m2": -2.34, "asymmetry": 0.37, "isotope": "33S", "quadrupole_coupling_size_MHz": 3.92, "highest_NQR_line_MHz": 2.0}, "S2": {"Vzz_1e21_V_per_m2": 4.55, "asymmetry": 0.99, "isotope": "33S", "quadrupole_coupling_size_MHz": 7.64, "highest_NQR_line_MHz": 4.4}}}, "ground_state": {"method": "r²SCAN", "program": "our DFT code", "energy_above_hull_meV_per_atom": 60, "magnetic_order": "ferrimagnetic", "kind_of_order_is_decided_in_this_method": false}, "notes_on_the_results": {"notes": ["Among the atoms of Na, Vzz lies along 3 different directions.", "At Ni, Mn, S1 and S2, a coarser mesh of k-points may change the gradient by up to a quarter, or by 0.04 × 10²¹ V/m² where it is small.", "The gradients are those of the magnetic state, whose order, uneven filling of the orbitals or slight distortion can give a site a gradient or an asymmetry that the structure's symmetry forbids. Where it makes a site's atoms differ, the largest is given. Vzz runs from −0.93 to +1.48 at Mn and from −3.52 to +4.55 at S2. An NQR line leaves out the hyperfine field of that order, which would split it.", "Where the asymmetry is near 1, Vzz's sign and axis say little.", "The remaining notes are on the crystal's structure and ground state.", "The magnetic order is undecided, since the lowest states are too close to rank with confidence.", "In its magnetic order, a distortion strains the crystal by up to 1.4% and shifts atoms by up to 0.06 Å, which is averaged out in the structure that is given."]}, "run_times": {"this_property": ["Our DFT code, r²SCAN single point with electric field gradients, 2 runs (15 atoms, spin-polarised): 88 s (7×7×7 k-mesh) and 2.6 min (648 k-points) on 16 vCPUs (Intel Xeon)."]}}